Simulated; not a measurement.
{"formula": "VMnB3", "space_group": "Cmcm", "property": "altermagnetism and spin splitting", "method": {"name": "r²SCAN", "program": "dft", "known_error": "Its classing of a given order agreed with a second analysis for all 137 antiferromagnets in our tests, so it is as sure as the calculated order and structure."}, "notes": ["The remaining notes are on the crystal's structure and ground state.", "r²SCAN can give a metal moments that are too large, or that the real one lacks, and can choose the wrong order."], "structure": {"cell": {"a": 3.019, "b": 17.916, "c": 2.963}, "sites": [["V", "4c", 0, 0.0718, 0.25], ["Mn", "4c", 0, 0.7954, 0.25], ["B", "4c", 0, 0.3793, 0.25], ["B", "4c", 0, 0.4757, 0.25], ["B", "4c", 0, 0.6736, 0.25]], "relaxed_in": "r²SCAN", "starting_structure": "a calculated one, made by putting other elements into a structure from the Materials Project or the Crystallography Open Database and relaxing it with the learned potential PET-OMat"}, "values": {"is_altermagnet": false, "largest_spin_moment_within_a_sphere_μB": 2.21}, "ground_state": {"method": "r²SCAN", "program": "dft", "energy_above_hull_meV_per_atom": 0, "magnetic_order": "antiferromagnetic"}, "notes_on_the_results": {"notes": ["In the calculated order, spins are parallel out to 6.73 Å, and opposed in all of the Mn–Mn pairs at 7.48 Å and in none at 7.73 Å. The real crystal's pattern can be another.", "It isn't an altermagnet, since a translation takes one spin's atoms to the other's, which makes the two spins' bands the same at every k-point. None of the orders that were searched is one."]}}